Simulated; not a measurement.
{"material": "amorphous Sr₀.₇Al₀.₃O₁.₁₅ on 4H-SiC", "family": "amorphous insulators on GaN and silicon carbide", "design": {"channel": "4H-SiC", "host": "Sr", "guest": "Al", "share": 0.3, "nitrogen": 0}, "what": "one cell of amorphous Sr₀.₇Al₀.₃O₁.₁₅", "formula": "Al16Sr37O61", "method": "Quenched from the melt with the learned potential PET-MAD, which also gave the vibrations, and relaxed with its cell in r²SCAN (our DFT code). The gap with vibrations is from one snapshot, so its difference from the gap at rest is noisy. A gap is at Γ. It passes over one filled level for every 20 anions, and up to as many empty ones that are spread over fewer than ten atoms. Our DFT code is version 0.2.0, and VASP is version 6.6.1, in our patched build r10. PET-MAD gives forces in two ways, as the gradient of its energy and by a quicker direct prediction, which needn't agree with it. This cell was quenched with the gradient, and the glasses in the method's own check against measurements with the direct forces. The optical permittivity is from r²SCAN in VASP.", "check_against_measurements": {"summary": "Barriers for holes were compared with 18 photoemission values from three groups, mostly of simple oxides on GaN. A change of insulator within one group's values was 0.63 eV off, against 1.03 eV for predicting no change, but among the metal oxides alone it was hardly better than predicting no change. Barriers for electrons failed the same check (1.6 eV off, no better than no change), and oxynitrides, the interface's own dipole and the other properties are unchecked.", "properties": {"barrier for holes": {"bar": "missed, with an error in a change of 0.63 eV, where 0.5 was allowed and predicting no change gives 1.03", "least_change_taken_as_resolved": "0.65 eV"}}, "failed": {"barrier for electrons": "an error in a change of 1.63 eV, against a bar of 0.50 and 1.60 for predicting no change"}}, "known_limit": "Against 12 measured cases on GaN and SiC, ten of this method's conduction edges were within about 0.8 eV, as often high as low. MgO's was about 3 eV too low, and that of an oxide of Al and Ti 1.5 eV too high. So a change in the barrier for electrons between insulators was no better than predicting none.", "caveats": ["By our own rule, a cell is partly crystallised if its cations' strongest Bragg peak is over half a perfect crystal's. Glassy ones have 0.15 to 0.4 of it, and some lie between.", "The hybrid's gaps of these glasses can miss those of real films by about 2 eV either way. Silica's is 9.9 eV against a measured 8.9 (Afanas'ev and Stesmans, 2000), and MgO's barriers on GaN are 2.3 eV for holes and 0.1 for electrons, against a measured 1.2 and 2.8 (Supardan and colleagues, 2019)."], "quench_ps": 13.8, "partly_crystallised": false, "density_g_cm3": 4.15, "optical_permittivity_zz": 3.082, "gap_ev": {"r2scan": 3.48, "hse06": 4.426, "dielectric_dependent_pbe0": 5.815, "dielectric_dependent_pbe0_with_vibrations": 5.431}, "cations": {"Al": {"anions_around": 4.0, "median_bond_angstrom": 1.769}, "Sr": {"anions_around": 5.919, "median_bond_angstrom": 2.551}}, "largest_force_left_ev_angstrom": 0.023, "structure_from_learned_potential": {"lattice_angstrom": [[12.473, 0.0, 0.0], [0.0, 12.473, 0.0], [0.0, 0.0, 12.473]], "sites_fractional": [["O", 0.4461, 0.615, 0.3403], ["O", 0.67, 0.3543, 0.6881], ["O", 0.274, 0.6786, 0.9992], ["Sr", 0.5015, 0.433, 0.3653], ["O", 0.7074, 0.932, 0.0316], ["Sr", 0.6473, 0.9206, 0.8456], ["Sr", 0.8731, 0.8303, 0.9912], ["Sr", 0.4137, 0.1983, 0.4618], ["Sr", 0.419, 0.5725, 0.9135], ["Sr", 0.4161, 0.0509, 0.2183], ["Sr", 0.0342, 0.3707, 0.8413], ["O", 0.9388, 0.3007, 0.511], ["O", 0.9306, 0.8404, 0.6378], ["O", 0.1726, 0.2408, 0.54], ["O", 0.4077, 0.6464, 0.7311], ["Sr", 0.6275, 0.9564, 0.4733], ["Al", 0.7584, 0.0153, 0.1302], ["Sr", 0.3478, 0.4556, 0.6616], ["O", 0.9959, 0.657, 0.5377], ["Sr", 0.8743, 0.9893, 0.3535], ["O", 0.8943, 0.4322, 0.9711], ["Al", 0.7757, 0.4293, 0.3468], ["Al", 0.8134, 0.9222, 0.6437], ["Sr", 0.7302, 0.1622, 0.6597], ["O", 0.7289, 0.568, 0.6199], ["O", 0.6082, 0.76, 0.4348], ["O", 0.2046, 0.3128, 0.7625], ["Sr", 0.3384, 0.6681, 0.1811], ["Al", 0.6499, 0.1884, 0.9996], ["Sr", 0.199, 0.1181, 0.0194], ["O", 0.3257, 0.0455, 0.3935], ["O", 0.8587, 0.3199, 0.2994], ["Al", 0.0858, 0.576, 0.6125], ["O", 0.5327, 0.7607, 0.9638], ["O", 0.9296, 0.8093, 0.3936], ["O", 0.6996, 0.6757, 0.0904], ["Sr", 0.1074, 0.5842, 0.0061], ["O", 0.1878, 0.69, 0.3095], ["Al", 0.2879, 0.3199, 0.879], ["O", 0.2768, 0.1976, 0.173], ["O", 0.9805, 0.7057, 0.0819], ["Al", 0.0004, 0.7989, 0.5161], ["O", 0.7132, 0.4071, 0.4706], ["O", 0.0549, 0.4834, 0.1624], ["O", 0.3512, 0.9904, 0.0295], ["Sr", 0.7249, 0.3958, 0.8806], ["Sr", 0.001, 0.1415, 0.5885], ["Al", 0.9641, 0.2707, 0.3806], ["Al", 0.3207, 0.7261, 0.6556], ["O", 0.7022, 0.8353, 0.6384], ["O", 0.8482, 0.5481, 0.3287], ["O", 0.0106, 0.532, 0.7233], ["Sr", 0.511, 0.2459, 0.7697], ["O", 0.749, 0.7397, 0.8691], ["Sr", 0.5909, 0.5044, 0.1124], ["Sr", 0.4361, 0.2897, 0.1016], ["O", 0.6256, 0.3216, 0.0393], ["O", 0.7612, 0.1476, 0.0793], ["Sr", 0.2649, 0.8688, 0.4096], ["Sr", 0.1123, 0.9121, 0.7192], ["O", 0.6934, 0.0091, 0.2571], ["O", 0.1978, 0.3627, 0.9782], ["Sr", 0.3862, 0.0159, 0.6644], ["Sr", 0.8831, 0.1187, 0.892], ["Sr", 0.3571, 0.8329, 0.9139], ["Al", 0.2281, 0.2113, 0.6672], ["Sr", 0.9473, 0.3216, 0.1182], ["O", 0.8908, 0.9664, 0.1526], ["O", 0.3895, 0.7512, 0.5201], ["O", 0.4979, 0.2326, 0.2883], ["O", 0.1115, 0.9858, 0.1783], ["Sr", 0.8719, 0.4089, 0.6314], ["O", 0.397, 0.398, 0.8371], ["Al", 0.4304, 0.0753, 0.9519], ["O", 0.6163, 0.5502, 0.9222], ["Sr", 0.1651, 0.1233, 0.3117], ["O", 0.4715, 0.0125, 0.8347], ["O", 0.3667, 0.2163, 0.6509], ["Sr", 0.05, 0.8056, 0.2258], ["O", 0.1253, 0.4759, 0.5187], ["O", 0.9144, 0.2492, 0.7467], ["O", 0.3564, 0.1972, 0.9194], ["Sr", 0.8613, 0.5681, 0.1233], ["O", 0.0104, 0.1577, 0.0579], ["Sr", 0.0371, 0.5455, 0.3441], ["O", 0.6816, 0.1837, 0.8638], ["O", 0.2927, 0.8462, 0.7204], ["Al", 0.0069, 0.0196, 0.089], ["O", 0.5135, 0.485, 0.5635], ["Sr", 0.6783, 0.2278, 0.2454], ["O", 0.2131, 0.6379, 0.6273], ["O", 0.808, 0.0163, 0.5368], ["O", 0.3998, 0.4803, 0.1373], ["O", 0.555, 0.0909, 0.5833], ["O", 0.8105, 0.9986, 0.761], ["Sr", 0.5966, 0.828, 0.1495], ["Al", 0.1729, 0.3552, 0.461], ["Sr", 0.5703, 0.6861, 0.6294], ["Al", 0.4786, 0.7403, 0.3909], ["O", 0.3047, 0.3907, 0.4212], ["Al", 0.6528, 0.682, 0.9539], ["O", 0.0108, 0.966, 0.9564], ["O", 0.6692, 0.4249, 0.2578], ["Sr", 0.8527, 0.6762, 0.7237], ["O", 0.1763, 0.0853, 0.6989], ["O", 0.0921, 0.3304, 0.3439], ["Sr", 0.2839, 0.5892, 0.4424], ["Sr", 0.2207, 0.3851, 0.1826], ["Al", 0.647, 0.451, 0.5879], ["O", 0.4387, 0.8329, 0.2899], ["O", 0.5325, 0.1198, 0.0399], ["Sr", 0.7842, 0.6812, 0.4473], ["O", 0.1151, 0.8758, 0.5251], ["O", 0.9857, 0.1335, 0.3783]]}, "structure_after_r2scan": {"lattice_angstrom": [[12.643, -0.053, 0.147], [-0.053, 12.479, 0.184], [0.147, 0.184, 11.798]], "sites_fractional": [["O", 0.4518, 0.6258, 0.3399], ["O", 0.6323, 0.3418, 0.6982], ["O", 0.2516, 0.6984, 0.9975], ["Sr", 0.5278, 0.4545, 0.3702], ["O", 0.691, 0.9257, 0.0421], ["Sr", 0.6358, 0.9429, 0.8418], ["Sr", 0.8594, 0.8479, 0.9686], ["Sr", 0.4161, 0.2022, 0.4411], ["Sr", 0.4134, 0.568, 0.919], ["Sr", 0.4081, 0.0214, 0.2183], ["Sr", 0.0241, 0.3569, 0.8391], ["O", 0.909, 0.2713, 0.516], ["O", 0.8963, 0.7857, 0.6323], ["O", 0.1514, 0.2397, 0.5349], ["O", 0.4276, 0.7002, 0.7588], ["Sr", 0.6371, 0.9641, 0.4784], ["Al", 0.7485, 0.0118, 0.1357], ["Sr", 0.3667, 0.4288, 0.6483], ["O", 0.0903, 0.6936, 0.5415], ["Sr", 0.9055, 0.9628, 0.3467], ["O", 0.8958, 0.4398, 0.9693], ["Al", 0.7883, 0.4304, 0.3618], ["Al", 0.8162, 0.9051, 0.6542], ["Sr", 0.7417, 0.2047, 0.6097], ["O", 0.7486, 0.5432, 0.6533], ["O", 0.6121, 0.7702, 0.422], ["O", 0.1949, 0.3082, 0.7611], ["Sr", 0.3673, 0.6855, 0.166], ["Al", 0.6346, 0.1745, 0.9934], ["Sr", 0.1927, 0.1262, 0.0358], ["O", 0.3215, 0.0323, 0.4158], ["O", 0.8608, 0.3263, 0.292], ["Al", 0.1208, 0.5804, 0.6268], ["O", 0.514, 0.7366, 0.0114], ["O", 0.9322, 0.7695, 0.3944], ["O", 0.7108, 0.6683, 0.0896], ["Sr", 0.1127, 0.5716, 0.9632], ["O", 0.204, 0.7119, 0.2876], ["Al", 0.2762, 0.3157, 0.8807], ["O", 0.2814, 0.2007, 0.1931], ["O", 0.9692, 0.6944, 0.9746], ["Al", 0.9963, 0.7956, 0.5227], ["O", 0.7068, 0.3871, 0.4799], ["O", 0.06, 0.5161, 0.1571], ["O", 0.3289, 0.9821, 0.0329], ["Sr", 0.7272, 0.3897, 0.8623], ["Sr", 0.9963, 0.1034, 0.5764], ["Al", 0.9574, 0.266, 0.3793], ["Al", 0.3303, 0.7258, 0.6604], ["O", 0.6823, 0.8648, 0.6534], ["O", 0.8718, 0.5297, 0.4078], ["O", 0.0356, 0.5409, 0.7397], ["Sr", 0.5069, 0.2045, 0.7479], ["O", 0.718, 0.7542, 0.8594], ["Sr", 0.5974, 0.4913, 0.1017], ["Sr", 0.4334, 0.2894, 0.099], ["O", 0.6195, 0.311, 0.0231], ["O", 0.745, 0.1419, 0.0765], ["Sr", 0.2276, 0.8593, 0.4206], ["Sr", 0.0899, 0.9134, 0.7655], ["O", 0.6997, 0.007, 0.2757], ["O", 0.1831, 0.3509, 0.9891], ["Sr", 0.3538, 0.0064, 0.6351], ["Sr", 0.8638, 0.1254, 0.8893], ["Sr", 0.3644, 0.8303, 0.8992], ["Al", 0.2148, 0.2073, 0.6631], ["Sr", 0.9804, 0.3327, 0.1218], ["O", 0.8813, 0.968, 0.1369], ["O", 0.3805, 0.7582, 0.5175], ["O", 0.5154, 0.2769, 0.2824], ["O", 0.1006, 0.9917, 0.1922], ["Sr", 0.9115, 0.4358, 0.595], ["O", 0.3814, 0.3996, 0.8438], ["Al", 0.4096, 0.0691, 0.9491], ["O", 0.6133, 0.5602, 0.9052], ["Sr", 0.1661, 0.1238, 0.3352], ["O", 0.4505, 0.0087, 0.8239], ["O", 0.3509, 0.2161, 0.6348], ["Sr", 0.1266, 0.8086, 0.1039], ["O", 0.1102, 0.4792, 0.5215], ["O", 0.8766, 0.2765, 0.7595], ["O", 0.3418, 0.1918, 0.9182], ["Sr", 0.8724, 0.5729, 0.1097], ["O", 0.9998, 0.1569, 0.0404], ["Sr", 0.0395, 0.604, 0.3443], ["O", 0.6707, 0.1442, 0.8541], ["O", 0.2619, 0.8389, 0.7077], ["Al", 0.0035, 0.0216, 0.0905], ["O", 0.5321, 0.5104, 0.5708], ["Sr", 0.6903, 0.2344, 0.2473], ["O", 0.2582, 0.6006, 0.6476], ["O", 0.8233, 0.004, 0.5419], ["O", 0.4013, 0.4877, 0.1214], ["O", 0.556, 0.117, 0.5638], ["O", 0.8656, 0.9618, 0.7788], ["Sr", 0.6184, 0.8074, 0.1917], ["Al", 0.1613, 0.3617, 0.4588], ["Sr", 0.6035, 0.6825, 0.6961], ["Al", 0.477, 0.7505, 0.4001], ["O", 0.2935, 0.3986, 0.4201], ["Al", 0.6401, 0.6874, 0.9635], ["O", 0.0425, 0.9463, 0.9705], ["O", 0.6994, 0.4649, 0.2586], ["Sr", 0.8727, 0.6427, 0.7958], ["O", 0.1668, 0.0793, 0.7025], ["O", 0.0825, 0.3324, 0.3392], ["Sr", 0.286, 0.5956, 0.4322], ["Sr", 0.2282, 0.404, 0.1915], ["Al", 0.6514, 0.4485, 0.6032], ["O", 0.442, 0.8415, 0.2872], ["O", 0.5134, 0.1111, 0.0371], ["Sr", 0.7756, 0.6836, 0.4761], ["O", 0.0592, 0.921, 0.5163], ["O", 0.9802, 0.1323, 0.3608]]}, "run_times": ["r²SCAN and HSE06 on the channel's crystal in our DFT code (8 atoms): 8 s on 16 vCPUs (Intel Xeon).", "melt and quench of the insulator on the channel with PET-MAD, 10 runs (281 atoms): 863 to 1,657 s each on 16 vCPUs (AMD EPYC, Intel Xeon).", "r²SCAN relaxation of the stack in our DFT code, 10 runs (377 atoms): 230 to 572 s each on 16 vCPUs (AMD EPYC, Intel Xeon).", "melt, quench and vibrations of the glass with PET-MAD, on its energy's gradient, 6 runs (114 atoms): 4,224 to 4,443 s each on 4 vCPUs (AMD EPYC).", "r²SCAN relaxation of the glass in our DFT code, 6 runs (114 atoms): 127 to 540 s each on 16 vCPUs (AMD EPYC, Intel Xeon).", "levels of the glass in our DFT code, once with HSE06 and twice with dielectric-dependent PBE0, 6 runs (114 atoms): 255 to 593 s each on 16 vCPUs (AMD EPYC, Intel Xeon)."]}